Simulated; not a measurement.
{"formula": "C8H24Cl4N2Pd", "space_group": "P4_2/mnm", "property": "relaxed structure and formation energy", "method": {"name": "r²SCAN+rVV10", "program": "dft", "known_error": "On molecular and organic crystals with hydrogen in our tests, none with a Hubbard U, it put 14 formation energies 0.1 eV per atom below their measured enthalpies, and made volumes 5% too small, on average. Its competing phases and elements may have used any of our builds. Put on one zero, their energies agreed within 0.13 meV per atom in nine of ten, but about one magnetic run in fifty ended in another state."}, "notes": ["A learned potential took the relaxation's first steps, and DFT finished it. No distortion of lower symmetry was looked for, except any that an order of spins or orbitals brings, so the crystal may be unstable against one.", "The hull is built from a list of measured and predicted phases of these elements, in the same method. Most of those were relaxed by a learned potential and then loosely by DFT, which in a few left the potential's cell as it was.", "In our tests the cohesive energies of 22 transition metals missed by 0.4 eV per atom on average, and a compound carries its elements' errors in proportion.", "The formation energy leaves out zero-point energy, which matters with so much hydrogen.", "The cohesive energy is relative to free atoms, and not to free molecules.", "An organic compound can lie far above the hull and still keep, since its bonds change only over high barriers.", "The groups are judged by their atoms' distances, and leave out bonds to metals.", "A label such as H1 counts that element's sites, in the structure's order.", "The formation energy is relative to N₂ molecules, H₂ molecules, fcc Pd (ferromagnetic in r²SCAN+rVV10, unlike the real metal; the moments lower that metal by about 10 meV per Pd atom), graphite and Cl₂ molecules.", "Our list of phases has no other structure of this formula, so none was compared.", "In a crystal of molecules, the gap in r²SCAN+rVV10 was typically 35 to 45% narrower than by G₀W₀ in our tests."], "values": {"formation_energy_eV_per_atom": -0.305, "energy_above_hull_meV_per_atom": 102, "cohesive_energy_eV_per_atom": 3.82, "band_gap_eV": 2.08, "gap_is_direct": true, "least_direct_gap_eV": 2.08, "density_g_per_cm3": 1.61, "volume_Å3_per_atom": 10.49, "magnetic_order": "none", "covalent_groups_of_non_metals_per_formula_unit": {"C4H12N": 2}, "dimensions_of_bonding": 0, "is_polar": false, "nearest_neighbours_Å": {"H–C": 1.09, "N–C": 1.49, "Pd–Cl": 2.31}, "neighbours": {"N": "4 C at 1.49 Å", "H1, H2 and H3": "1 C at 1.09 Å", "Pd": "4 Cl (2 at 2.31 and 2 at 2.33 Å) [PdCl₄ square]", "C": "3 H at 1.09 Å and 1 N at 1.49 Å", "Cl1 and Cl2": "1 Pd at 2.31 to 2.33 Å"}, "lowest_mixture_of_other_formulas": [{"formula": "CH4", "space_group": "I-43m", "share_of_atoms": 0.513, "formation_energy_eV_per_atom": -0.258, "structure_is_from": "the Materials Project"}, {"formula": "(NH4)2PdCl4", "space_group": "P422", "share_of_atoms": 0.385, "formation_energy_eV_per_atom": -0.715, "structure_is_from": "our own calculations"}, {"formula": "C", "share_of_atoms": 0.103}], "energy_above_that_mixture_meV_per_atom": 102}, "structure": {"cell": {"a": 8.684, "c": 10.849}, "sites": [["N", "4d", 0, 0.5, 0.25], ["H", "16k", 0.0167, 0.67, 0.387], ["H", "16k", 0.0664, 0.6635, 0.1171], ["H", "16k", 0.119, 0.2914, 0.268], ["Pd", "2a", 0, 0, 0], ["C", "16k", 0.0727, 0.3794, 0.3288], ["Cl", "4e", 0, 0, 0.2128], ["Cl", "4f", 0.1896, 0.1896, 0]], "relaxed_in": "r²SCAN+rVV10", "before_relaxation": {"source": "a measured one from the Crystallography Open Database", "space_group": "P4_2/mnm", "cell": {"a": 8.828, "c": 11.421}, "sites": [["N", "4d", 0, 0.5, 0.25], ["H", "16k", 0.0127, 0.6595, 0.3767], ["H", "16k", 0.0801, 0.646, 0.1284], ["H", "16k", 0.1025, 0.2982, 0.2775], ["Pd", "2a", 0, 0, 0], ["C", "16k", 0.0647, 0.3789, 0.3257], ["Cl", "4e", 0, 0, 0.2011], ["Cl", "4f", 0.1851, 0.1851, 0]]}}, "measured": ["Measured at 292 K: a = 8.828 Å and c = 11.421 Å (Acta Crystallographica E, 2004; COD 2203879). The relaxed volume is 8.1% smaller. In the measured cell, the relaxed fractional coordinates put every atom but H within 0.14 Å of its measured place, and every H within 0.24 Å. A measured place of H is often rough, above all where it was found with X-rays, which hardly see H and put it too near the atom that it is bonded to."], "notes_on_the_results": {"notes": ["Its volume ends 8% smaller than in the measured structure from which it began. The calculation leaves out thermal and zero-point expansion.", "The strongest bonds, judged by their lengths, form separate C₄H₁₂N and PdCl₄ groups, and the shortest contact between those is H–H at 2.12 Å. That joins two of one kind of part, and not parts of different kinds. Between atoms other than H it is C–Cl at 3.58 Å.", "The relaxed crystal is itself among the listed phases, one from the Materials Project, and the Materials Project or the COD lists a sample in its space group.", "No moments survive from a start with parallel spins.", "The band gap is direct, at Γ. The valence bands are as high at M, to within 0.01 eV."]}, "run_times": {"relaxation_and_ground_state": ["The learned potential PET-MAD, first guess at the structure, which DFT may not use (78 atoms): 22 s on 4 vCPUs (AMD EPYC).", "r²SCAN+rVV10 single point (78 atoms, 18 k-points, spin-polarised): 44 s on 16 vCPUs (Intel Xeon).", "r²SCAN+rVV10 relaxation, 2 runs (78 atoms): 17 s (54 k-points, 2 steps) and 27 s (18 k-points, 8 steps) on 16 vCPUs (AMD EPYC).", "r²SCAN+rVV10 single point with band energies, 2 runs (78 atoms, 3×3×3 k-mesh): 14 s (bands at 16 k-points) and 18 s (bands at 6 k-points) on 16 vCPUs.", "Together these used 33 vCPU-minutes."]}}